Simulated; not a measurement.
{"formula": "InGeSe3", "space_group": "P-31m", "property": "shifts of the vibrations at Γ with pressure", "method": {"name": "harmonic modes at Γ, from force constants by displacements in r²SCAN+rVV10, in cells with 2% less and more volume, with the shape and atoms relaxed", "program": "The DFT code, with our own scripts for the modes and their slopes", "known_error": "In our tests on 14 insulators without moments, half of 62 measured slopes, all under 10 cm⁻¹ per GPa, were met within 0.4, and nine in ten within 1.1."}, "notes": ["A Grüneisen parameter is −d ln ν/d ln V, and a slope is that times the frequency over the bulk modulus, both at zero pressure and 0 K.", "Under 50 cm⁻¹ neither a Grüneisen parameter nor a slope counts as a value, since a small error in the forces can change them much.", "In our tests, two codes' Grüneisen parameters differed by up to 0.15 for lines above 170 cm⁻¹, and mostly by up to 0.4 for those from 90 to 150, and none under 90 was compared. For a line near 90 cm⁻¹ that pressure softens fast, they were −5.9 and −4.4.", "Polar modes are taken at their transverse frequencies."], "caution": "The crystal's structure or ground state is in some doubt; see the notes after the results.", "values": {"highest_mode_slope_cm-1_per_GPa": 3.1, "highest_mode_gruneisen_parameter": 0.25, "least_gruneisen_parameter_of_modes_from_50_cm-1": -0.2, "modes": [{"frequency_cm-1": 48, "symmetry": "A2g", "allowed_in": "neither Raman nor infrared", "gruneisen_parameter": null, "slope_cm-1_per_GPa": null, "kinetic_energy_and_motion": "In 61%, Se 39%"}, {"frequency_cm-1": 76, "symmetry": "Eg", "allowed_in": "Raman", "gruneisen_parameter": 1.1, "slope_cm-1_per_GPa": 3.2, "kinetic_energy_and_motion": "Se 64%, In 23%; turns Ge₂Se₆ groups"}, {"frequency_cm-1": 76, "symmetry": "A2u", "allowed_in": "infrared", "gruneisen_parameter": -0.2, "slope_cm-1_per_GPa": -0.6, "kinetic_energy_and_motion": "Ge 58%, In 25%, Se 17%; bends Ge₂Se₆ groups"}, {"frequency_cm-1": 94, "symmetry": "Eu", "allowed_in": "infrared", "gruneisen_parameter": 0.2, "slope_cm-1_per_GPa": 0.6, "kinetic_energy_and_motion": "Se 42%, In 41%, Ge 17%"}, {"frequency_cm-1": 105, "symmetry": "Eg", "allowed_in": "Raman", "gruneisen_parameter": 0.2, "slope_cm-1_per_GPa": 0.8, "kinetic_energy_and_motion": "Se 53%, In 38%; bends Ge₂Se₆ groups"}, {"frequency_cm-1": 124, "symmetry": "Eu", "allowed_in": "infrared", "gruneisen_parameter": 1.0, "slope_cm-1_per_GPa": 4.7, "kinetic_energy_and_motion": "Se 79%, In 21%; bends Ge₂Se₆ groups"}, {"frequency_cm-1": 133, "symmetry": "Eg", "allowed_in": "Raman", "gruneisen_parameter": 0.6, "slope_cm-1_per_GPa": 3.2, "kinetic_energy_and_motion": "Se 69%, Ge 19%; bends Ge₂Se₆ groups"}, {"frequency_cm-1": 135, "symmetry": "A1u", "allowed_in": "neither Raman nor infrared", "gruneisen_parameter": 0.7, "slope_cm-1_per_GPa": 3.6, "kinetic_energy_and_motion": "Se 100%; bends Ge₂Se₆ groups"}, {"frequency_cm-1": 144, "symmetry": "Eu", "allowed_in": "infrared", "gruneisen_parameter": 0.5, "slope_cm-1_per_GPa": 2.8, "kinetic_energy_and_motion": "Se 83%; bends Ge₂Se₆ groups"}, {"frequency_cm-1": 147, "symmetry": "A2g", "allowed_in": "neither Raman nor infrared", "gruneisen_parameter": 0.8, "slope_cm-1_per_GPa": 4.4, "kinetic_energy_and_motion": "Se 61%, In 39%; turns Ge₂Se₆ groups"}, {"frequency_cm-1": 154, "symmetry": "A1g", "allowed_in": "Raman", "gruneisen_parameter": 0.8, "slope_cm-1_per_GPa": 4.5, "kinetic_energy_and_motion": "Se 99%; bends Ge₂Se₆ groups"}, {"frequency_cm-1": 157, "symmetry": "Eg", "allowed_in": "Raman", "gruneisen_parameter": 0.5, "slope_cm-1_per_GPa": 3.1, "kinetic_energy_and_motion": "Se 72%, In 26%; bends Ge₂Se₆ groups"}, {"frequency_cm-1": 191, "symmetry": "A2u", "allowed_in": "infrared", "gruneisen_parameter": 0.49, "slope_cm-1_per_GPa": 3.6, "kinetic_energy_and_motion": "Se 66%, In 34%; stretches In–Se"}, {"frequency_cm-1": 194, "symmetry": "A1g", "allowed_in": "Raman", "gruneisen_parameter": 0.49, "slope_cm-1_per_GPa": 3.7, "kinetic_energy_and_motion": "Se 92%; stretches Ge–Se symmetrically"}, {"frequency_cm-1": 229, "symmetry": "A2u", "allowed_in": "infrared", "gruneisen_parameter": 0.2, "slope_cm-1_per_GPa": 1.7, "kinetic_energy_and_motion": "Se 62%, Ge 25%; stretches Ge–Se symmetrically"}, {"frequency_cm-1": 277, "symmetry": "Eg", "allowed_in": "Raman", "gruneisen_parameter": 0.39, "slope_cm-1_per_GPa": 4.2, "kinetic_energy_and_motion": "Ge 58%, Se 41%; stretches Ge–Se antisymmetrically"}, {"frequency_cm-1": 283, "symmetry": "Eu", "allowed_in": "infrared", "gruneisen_parameter": 0.36, "slope_cm-1_per_GPa": 4.0, "kinetic_energy_and_motion": "Ge 59%, Se 40%; stretches Ge–Se antisymmetrically"}, {"frequency_cm-1": 324, "symmetry": "A1g", "allowed_in": "Raman", "gruneisen_parameter": 0.25, "slope_cm-1_per_GPa": 3.1, "kinetic_energy_and_motion": "Ge 91%; stretches Ge–Ge"}], "bulk_modulus_GPa": 26, "percent_change_of_axes_for_1_percent_of_volume": {"a": 0.13, "c": 0.74}}, "structure": {"cell": {"a": 6.6, "c": 6.79}, "sites": [["In", "2c", "1/3", "2/3", 0], ["Ge", "2e", 0, 0, 0.174], ["Se", "6k", 0.3459, 0, 0.2621]], "relaxed_in": "r²SCAN+rVV10", "starting_structure": "a calculated one, made by putting other elements into a structure from the Materials Project or the Crystallography Open Database and relaxing it with the learned potential PET-OMat"}, "ground_state": {"method": "r²SCAN+rVV10", "program": "dft", "energy_above_hull_meV_per_atom": 0, "magnetic_order": "none"}, "notes_on_the_results": {"notes": ["A separate calculation of its harmonic spectrum, by frozen waves, found no imaginary mode at its own wavevectors.", "The remaining notes are on the crystal's structure and ground state.", "At its size, the gap in r²SCAN+rVV10 is typically 20 to 40% too narrow, by our tests, and can be under half the real one."]}, "run_times": {"this_property": ["r²SCAN+rVV10 relaxation in a fixed cell, 5 runs (10 atoms, 192 k-points): from 10 s (3 steps) to 14 s (4 steps) on 16 vCPUs (AMD EPYC), summing to 61 s.", "r²SCAN+rVV10 finite-difference Γ-point phonons with their ground state, 4 runs (10 atoms): from 51 s (5×5×5 k-mesh) to 2.6 min (8×8×8 k-mesh) on 16 vCPUs (AMD EPYC), summing to 8.5 min.", "Together these used 2.5 vCPU-hours."]}}